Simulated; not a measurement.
{"compound": "Hf(C7H14NO)4", "formula": "C28H56HfN4O4", "g_per_mol": 691.3, "ligands_with_charges_guessed_from_their_bond_lengths": {"C7H14NO": "CC(C)N=C([O-])C(C)C, bound by 1 N and 1 O in the start"}, "crystal": "This packing is hypothetical. The start is the measured structure of Zr(C7H14NO)4 (at 150 K, Amanda L. Catherall et al., 2016, doi:10.1039/C6TC03631G; COD 7235122), with its Zr replaced by Hf. A real crystal of the compound, if there is one, may pack or join in another way, which would probably make it less volatile. As it's used here, it's in P-1 and is made of molecules, with 4 C28H56HfN4O4 in a primitive cell.", "method": "Plane-wave PAW DFT in VASP 6.6.1, at 520 eV, without spin–orbit coupling. rev-vdW-DF2 relaxed the crystal, with its cell and in its starting symmetry unless a mode at Γ proved clearly unstable, and the free molecule. r²SCAN-D4, r²SCAN+rVV10 and, in all but the dearest crystals, PBE0-D4 are single points on those structures. The compound is taken to stay this crystal and to evaporate whole: melting, other crystal forms, the loss of a ligand and decomposition weren't calculated, so a value doesn't show that it can be sublimed. Each molecule is in a cube that keeps it over 9 Å from its images, with a dipole correction. The crystal's k-mesh is 2×1×1 for its energies, in a primitive cell of 11.6×16.1×19.0 Å, and repeats over at least 10.5 Å for its relaxation. PBE0's exact exchange is cut off at 7 Å in both phases. No larger or smaller molecule was tried in the vapour. Its vibrations weren't calculated, so it has no vapour pressure, and the crystal's stability is untested.", "known_errors": ["In a check against measurements, rev-vdW-DF2 met our marks for enthalpies and temperatures, but missed our mark for changes between like compounds. They're mostly halides, carbonyls, cyclopentadienyls and β-diketonates, with no amide or alkoxide. Some vibrations, single points and gases' shapes were redone after its first scores.", "On 69 measured crystals the enthalpy's mean error was 13% in rev-vdW-DF2, 13% in r²SCAN-D4, 19% in r²SCAN+rVV10 and 11% in PBE0-D4, with biases of +8%, +3%, +17% and +3%. Part of that is the measurements', as two of one compound differ by 13% on average, in the 39 that have several. In rev-vdW-DF2 the change between 92 like pairs was off by 14 kJ/mol (81% of its mean size), with the right sign in 40 of the 53 changes of 10 kJ/mol or more.", "On 29, the kelvins at which a measured pressure is reached were off by 8%, 12%, 8% and 12%, in that order of methods, and the pressures by a mean 1.0, 1.6, 1.0 and 1.7 powers of ten. For the 16 metal-organics, hypothetical packings included, log10 of the calculated pressure over the measured one averaged +1.2, +1.9, +0.1 and +2.4, and 9 M(acac)3's entropies of sublimation were 12 to 20% too high, which r²SCAN+rVV10's high enthalpies offset.", "Hypothetical packings were off by 24% in 25 enthalpies and 15% in 6 temperatures, in rev-vdW-DF2. The worst temperature, ZrBr4's, was off by -44%.", "A second DFT program, our DFT code, repeated 44 early crystals' static energies on the same structures. It differed by a mean 1.5% in r²SCAN+rVV10, but was always lower in rev-vdW-DF2: by 4 to 7% for compounds with carbon, and by up to 18% for halides.", "In small crystals, 680 eV (six tested) or finer grids (five) moved the static energies by 0.6% at most. Another 3 Å on the least vacuum and the mesh's least repeat (eleven) moved them by up to 0.3%, or 2% in SbI3. A larger cell for the vibrations moved six crystals' entropies by up to 1.6%, and their lowest optical modes by up to 7%, but in 39 whose first cell had forces of over 0.04 eV/Å it moved the entropy by up to 6%, and in 17 of those a low mode by 10 to 58%. ", "For a random 30 early molecules of over 35 atoms, a longer search of the gas's shapes, from another seed, gained at most 0.6 kJ/mol (0.3% of the static energy). "], "spin": {"net_unpaired_electrons": "0", "about": "No other spin of the crystal's own molecule was calculated."}, "sublimation": [{"change": "Hf(C7H14NO)4, crystal → Hf(C7H14NO)4, gas", "static_energy_kJ_per_mol": {"rev-vdW-DF2": 156.6, "r²SCAN-D4": 131.9, "r²SCAN+rVV10": 160.2, "PBE0-D4": 124.3, "range": "35.9 kJ/mol, 25% of their mean size"}, "enthalpy_at_298_K_kJ_per_mol_guessed_as_2RT_less": {"rev-vdW-DF2": 151.7, "r²SCAN-D4": 127.0, "r²SCAN+rVV10": 155.2, "PBE0-D4": 119.4, "range": "35.8 kJ/mol, 26% of their mean size"}}], "parts_of_the_first_static_energy_kJ_per_mol": {"parting_the_rigid_molecules_in_rev-vdW-DF2": 168.3, "their_relaxing_in_the_gas_in_rev-vdW-DF2": -11.7, "the_D4_term_of_r²SCAN-D4": 98.6, "the_D4_term_of_PBE0-D4": 151.2}, "in_rev-vdW-DF2": {"mean_bonds_Å": {"relaxed_crystal": {"Hf–O": 2.201, "Hf–N": 2.276}, "gas": {"Hf–O": 2.204, "Hf–N": 2.271}}, "crystal": {"density_g_per_cm3": 1.427, "short_contacts_between_molecules_Å": {"O···H": 2.25, "C···H": 2.67, "H···H": 2.13}, "space_group": "P-1", "hall_symbol": "-P 1", "cell_Å_and_degrees": [11.584, 16.086, 19.011, 68.024, 79.466, 81.449], "fractional_sites": "Hf 0.7073 0.7825 0.2540; Hf 0.1874 0.2810 0.2406; O 0.5207 0.8200 0.2893; O 0.8425 0.7149 0.3298; O 0.6789 0.9219 0.1752; O 0.7900 0.6755 0.2105; O 0.1455 0.3557 0.3194; O 0.3146 0.3133 0.1343; O 0.1908 0.1751 0.3546; O 0.0882 0.2738 0.1558; N 0.5922 0.6799 0.3450; N 0.7402 0.8374 0.3415; N 0.8613 0.8584 0.1760; N 0.6299 0.7539 0.1642; N 0.1428 0.4317 0.1964; N 0.3787 0.2977 0.2413; N 0.2527 0.1360 0.2534; N 0.9908 0.2574 0.2708; C 0.6669 0.5614 0.4567; C 0.6277 0.5263 0.3447; C 0.5783 0.9087 0.4087; C 0.7307 0.0009 0.3070; C 0.0474 0.8868 0.2026; C 0.0375 0.7562 0.1628; C 0.4419 0.7086 0.1540; C 0.4763 0.8726 0.1094; C 0.2849 0.7933 0.3340; C 0.3663 0.7201 0.4603; C 0.8123 0.7287 0.5068; C 0.9995 0.6893 0.4304; C 0.7267 0.0851 0.0584; C 0.8170 0.9662 0.0023; C 0.7797 0.5428 0.1443; C 0.8346 0.6907 0.0393; C 0.5888 0.5849 0.3937; C 0.7073 0.9106 0.3714; C 0.9889 0.8528 0.1535; C 0.5337 0.7779 0.1177; C 0.3749 0.7222 0.3778; C 0.8932 0.7583 0.4296; C 0.8163 0.0029 0.0666; C 0.7408 0.6426 0.1052; C 0.4995 0.7393 0.3369; C 0.8235 0.7723 0.3654; C 0.7882 0.9266 0.1421; C 0.7162 0.6915 0.1614; C 0.1114 0.4829 0.0627; C 0.2296 0.5699 0.1054; C 0.4727 0.1982 0.3531; C 0.4323 0.3653 0.3253; C 0.4434 0.0620 0.2189; C 0.2894 0.1113 0.1305; C 0.7879 0.3098 0.3123; C 0.9257 0.2252 0.4082; C 0.1836 0.5398 0.3194; C 0.9739 0.4966 0.3492; C 0.5295 0.3050 0.0467; C 0.5532 0.4231 0.1002; C 0.2449 0.0057 0.4642; C 0.1045 0.9808 0.3873; C 0.9525 0.1328 0.1601; C 0.8533 0.2896 0.1073; C 0.1262 0.5116 0.1282; C 0.4653 0.2918 0.2904; C 0.3110 0.0749 0.2140; C 0.8898 0.2359 0.3317; C 0.0843 0.5148 0.2892; C 0.5247 0.3259 0.1195; C 0.2244 0.0136 0.3846; C 0.8984 0.2168 0.1781; C 0.1254 0.4338 0.2662; C 0.4043 0.3115 0.1676; C 0.2262 0.1098 0.3284; C 0.9919 0.2512 0.2037; H 0.6677 0.4891 0.4919; H 0.6345 0.6002 0.4945; H 0.7578 0.5771 0.4309; H 0.7172 0.5398 0.3142; H 0.5679 0.5409 0.3017; H 0.6273 0.4544 0.3808; H 0.5523 0.9650 0.4297; H 0.5648 0.8452 0.4576; H 0.5208 0.9136 0.3669; H 0.6796 0.0124 0.2603; H 0.8250 0.0014 0.2836; H 0.7064 0.0565 0.3291; H 0.0278 0.8444 0.2635; H 0.0146 0.9566 0.1960; H 0.1440 0.8837 0.1866; H 0.1343 0.7525 0.1480; H 0.0142 0.7119 0.2226; H 0.9999 0.7313 0.1261; H 0.4058 0.7067 0.2124; H 0.4807 0.6403 0.1581; H 0.3684 0.7263 0.1199; H 0.4027 0.8889 0.0757; H 0.5401 0.9234 0.0806; H 0.4429 0.8767 0.1662; H 0.3092 0.8612 0.3224; H 0.1966 0.7856 0.3675; H 0.2808 0.7880 0.2784; H 0.4349 0.6727 0.4911; H 0.2795 0.6998 0.4925; H 0.3764 0.7875 0.4598; H 0.7340 0.7762 0.5080; H 0.8592 0.7219 0.5540; H 0.7820 0.6626 0.5178; H 0.9708 0.6216 0.4462; H 0.0546 0.6869 0.4727; H 0.0537 0.7054 0.3739; H 0.6385 0.0690 0.0565; H 0.7534 0.1410 0.0050; H 0.7189 0.1084 0.1068; H 0.8869 0.9112 0.0041; H 0.7319 0.9397 0.0083; H 0.8302 0.0200 0.9457; H 0.8561 0.5350 0.1740; H 0.8050 0.5103 0.1014; H 0.7087 0.5071 0.1871; H 0.8095 0.7636 0.0152; H 0.8455 0.6646 0.9925; H 0.9201 0.6808 0.0603; H 0.4975 0.5716 0.4216; H 0.7626 0.9020 0.4156; H 0.0104 0.8959 0.0926; H 0.5693 0.7776 0.0596; H 0.3568 0.6552 0.3808; H 0.9248 0.8239 0.4202; H 0.9053 0.0223 0.0634; H 0.6594 0.6482 0.0807; H 0.0949 0.5424 0.0118; H 0.0374 0.4409 0.0789; H 0.1918 0.4428 0.0486; H 0.3117 0.5318 0.0906; H 0.2421 0.5911 0.1520; H 0.2142 0.6309 0.0552; H 0.5391 0.1934 0.3896; H 0.4975 0.1455 0.3278; H 0.3865 0.1854 0.3891; H 0.3431 0.3580 0.3577; H 0.4326 0.4327 0.2802; H 0.4951 0.3607 0.3639; H 0.4896 0.0130 0.1933; H 0.4597 0.0376 0.2789; H 0.4824 0.1269 0.1889; H 0.3168 0.1801 0.1015; H 0.1957 0.1140 0.1259; H 0.3403 0.0672 0.1010; H 0.7122 0.2940 0.3582; H 0.7576 0.3181 0.2582; H 0.8167 0.3747 0.3063; H 0.9555 0.2887 0.4047; H 0.9990 0.1729 0.4233; H 0.8497 0.2077 0.4536; H 0.2063 0.4851 0.3722; H 0.1542 0.6011 0.3329; H 0.2642 0.5523 0.2773; H 0.9051 0.4737 0.3295; H 0.9374 0.5592 0.3590; H 0.9951 0.4445 0.4036; H 0.5084 0.2358 0.0601; H 0.6181 0.3133 0.0134; H 0.4655 0.3510 0.0105; H 0.4865 0.4710 0.0677; H 0.6398 0.4353 0.0645; H 0.5544 0.4380 0.1521; H 0.3302 0.0296 0.4623; H 0.1751 0.0462 0.4881; H 0.2445 0.9350 0.5034; H 0.0987 0.9110 0.4277; H 0.0915 0.9831 0.3305; H 0.0319 0.0235 0.4066; H 0.8835 0.0994 0.1510; H 0.9975 0.0846 0.2075; H 0.0177 0.1516 0.1080; H 0.8119 0.3500 0.1193; H 0.7878 0.2635 0.0873; H 0.9273 0.3095 0.0608; H 0.0447 0.5524 0.1406; H 0.5534 0.3024 0.2558; H 0.2750 0.0083 0.2423; H 0.8591 0.1711 0.3374; H 0.0610 0.5717 0.2381; H 0.5907 0.2794 0.1542; H 0.2949 0.9716 0.3626; H 0.8245 0.1980 0.2250"}, "gas": {"Hf(C7H14NO)4": {"search": "The learned potential OrbMol-v2 relaxed 40 shaken starts, with any groups turned, and no other isomer tried. DFT relaxed the shape that it has in the crystal's start, and the potential's lowest. They ended within 0.3 kJ/mol.", "ligand_atoms_at_bonding_distance": "Hf has 4 N and 4 O", "dipole_D": 0.27, "structure_Å": "Hf -0.002 0.008 -0.008; O -0.607 0.487 2.063; O 0.885 -1.887 -0.717; O 0.866 2.003 0.314; O -1.176 -0.445 -1.812; N -1.385 -1.364 1.152; N 1.829 -0.874 0.998; N 1.424 0.922 -1.525; N -1.851 1.222 -0.535; C -1.278 -3.804 0.928; C -3.140 -2.483 -0.143; C 2.177 -0.722 3.421; C 3.489 0.729 1.829; C 3.581 0.254 -2.476; C 1.419 -0.327 -3.642; C -3.970 1.704 0.595; C -2.005 3.272 0.811; C -2.298 0.577 4.250; C -1.471 -1.808 4.362; C 2.627 -4.007 1.226; C 2.916 -3.685 -1.264; C 2.674 4.133 -0.076; C 1.111 4.139 -2.074; C -3.418 -0.389 -3.522; C -2.308 1.884 -3.714; C -2.189 -2.579 1.053; C 2.828 -0.636 2.037; C 2.145 0.705 -2.780; C -2.743 2.300 -0.108; C -2.155 -0.741 3.487; C 2.897 -2.992 0.100; C 2.148 3.332 -1.269; C -2.983 0.870 -2.770; C -1.377 -0.555 2.194; C 1.861 -1.879 0.146; C 1.495 2.036 -0.828; C -2.008 0.547 -1.654; H -1.877 -4.726 0.874; H -0.602 -3.879 1.795; H -0.664 -3.720 0.019; H -2.565 -2.383 -1.075; H -3.799 -1.605 -0.047; H -3.770 -3.385 -0.206; H 2.929 -0.565 4.211; H 1.713 -1.709 3.574; H 1.394 0.045 3.512; H 2.735 1.527 1.897; H 3.962 0.786 0.835; H 4.263 0.901 2.593; H 3.566 -0.686 -1.903; H 4.120 1.005 -1.878; H 4.144 0.084 -3.408; H 1.979 -0.497 -4.575; H 1.319 -1.278 -3.099; H 0.405 0.012 -3.893; H -3.653 1.128 1.479; H -4.523 1.023 -0.071; H -4.657 2.499 0.926; H -2.690 4.069 1.142; H -1.149 3.730 0.297; H -1.610 2.743 1.691; H -1.310 0.974 4.528; H -2.883 0.416 5.169; H -2.804 1.345 3.648; H -1.361 -2.767 3.835; H -2.061 -1.981 5.275; H -0.469 -1.467 4.663; H 2.614 -3.531 2.217; H 3.406 -4.784 1.227; H 1.655 -4.498 1.069; H 1.942 -4.150 -1.476; H 3.689 -4.469 -1.274; H 3.129 -2.978 -2.079; H 1.857 4.365 0.623; H 3.121 5.077 -0.423; H 3.440 3.572 0.479; H 0.741 3.573 -2.942; H 0.248 4.392 -1.438; H 1.557 5.078 -2.436; H -2.545 -0.904 -3.949; H -4.106 -0.122 -4.338; H -3.932 -1.098 -2.856; H -2.007 2.798 -3.180; H -2.997 2.166 -4.525; H -1.408 1.441 -4.167; H -2.799 -2.694 1.969; H 3.615 -1.412 1.976; H 2.193 1.655 -3.349; H -3.092 2.866 -0.995; H -3.162 -1.109 3.219; H 3.886 -2.532 0.280; H 2.990 3.088 -1.938; H -3.872 1.350 -2.327"}}}, "run_times": ["r²SCAN single point on a molecule, to choose its spin, in VASP (93 atoms): 80 s on 32 vCPUs (AMD EPYC).", "rev-vdW-DF2 relaxation of a crystal and its cell in VASP (372 atoms): 6,929 s on 32 vCPUs (Intel Xeon).", "single points on a crystal, up to r²SCAN+rVV10, in VASP (372 atoms): 2,701 s on 32 vCPUs (Intel Xeon).", "single points on a crystal, up to PBE0, in VASP (372 atoms): 8,727 s on 32 vCPUs (AMD EPYC).", "rev-vdW-DF2 single point on a molecule in its crystal's shape, in VASP, 2 runs (93 atoms): 193 to 196 s each on 32 vCPUs (AMD EPYC).", "a search of a molecule's shapes, with the learned potential OrbMol-v2 (93 atoms): 806 s on 8 vCPUs (AMD EPYC).", "rev-vdW-DF2 relaxation of a molecule in VASP, 2 runs (93 atoms): 1,761 to 2,255 s each on 32 vCPUs (AMD EPYC).", "single points on a molecule, up to r²SCAN+rVV10, in VASP (93 atoms): 476 s on 32 vCPUs (AMD EPYC).", "single points on a molecule, up to PBE0, in VASP (93 atoms): 573 s on 32 vCPUs (Intel Xeon)."]}